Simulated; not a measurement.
{"material": "Au(111) on TaSi₂(0001) (C40 structure)", "family": "metal films on silicides and a germanide", "design": {"metal": "Au(111)", "substrate": "TaSi2(0001)"}, "interface": "Au(111) on TaSi₂(0001) (C40 structure)", "metal_structure": "fcc", "model": "A clean film on a clean face, at 0 K. It is strained to a common cell with at least six of its atoms to a layer, and never to a smaller one or a multiple of that, even where the two lattices match, so it usually meets the face at many different sites. The work of adhesion is the work to part them, or twice the metal's surface energy if that is less. The contact angle follows from it by the Young–Dupré equation.", "method": "r²SCAN+rVV10 with PAW at 450 eV, in the DFT code. The learned potential PET-MAD searched for the face's reconstruction and the film's placing, and DFT relaxed the lowest that it found, with the ceramic's lower half held and the film's outer layers rigid. There is no dipole correction. Each material's crystal and surface energy, and an insulator's band edges, were calculated once beforehand, and aren't among this design's timed runs.", "check_against_measurements": {"summary": "No measurement of wetting was found for these crystals, so the values are unchecked. On insulating oxides and halides, the same method's changes were 0.73 J/m² off, against 0.84 for predicting none.", "properties": {}}, "work_of_adhesion_J_per_m2": 2.45, "work_to_part_J_per_m2": 2.8, "work_to_part_before_sides_relax_J_per_m2": 3.02, "work_to_part_by_PET_MAD_J_per_m2": 2.26, "given_back_as_sides_relax_J_per_m2": {"film": 0.1, "ceramic": 0.12}, "contact_angle_degrees": 0, "metal_surface_energy_J_per_m2": 1.22, "ceramic_surface_energy_mean_of_both_faces_J_per_m2": 2.76, "first_layer_above_highest_ceramic_atom_angstrom": 2.17, "first_layer_to_nearest_ceramic_atom": {"Au–Ta": {"least_angstrom": 2.81, "mean_angstrom": 2.89, "film_atoms": 16, "film_atoms_near_the_least": 16, "near_means_within_angstrom": 0.35}, "Au–Si": {"least_angstrom": 2.45, "mean_angstrom": 2.61, "film_atoms": 16, "film_atoms_near_the_least": 16, "near_means_within_angstrom": 0.35}}, "in_the_top_angstrom_of_a_cell_of_the_bare_face": "2 Si and 1 Ta", "area_angstrom2": 118.1, "film_principal_strains": [0.0678, -0.0508], "angle_as_laid_between_film_shortest_in_plane_bond_and_face_shortest_repeat_degrees": 27.0, "k_mesh": [5, 1, 1], "crystals": ["TaSi₂ is indexed in P6422, with a = 4.767 Å, c = 6.556 Å, as DFT relaxed it. It started from the Crystallography Open Database's entry 1532207, which PET-MAD relaxed first."], "structure_relaxed_by_PET_MAD": {"cell_angstrom": [[4.767, 0.0, 0.0], [0.0, 24.768, 0.0], [0.0, 0.0, 31.524]], "elements": ["Ta", "Ta", "Ta", "Ta", "Ta", "Ta", "Si", "Si", "Si", "Si", "Si", "Si", "Si", "Si", "Si", "Si", "Si", "Si", "Ta", "Ta", "Ta", "Ta", "Ta", "Ta", "Si", "Si", "Si", "Si", "Si", "Si", "Si", "Si", "Si", "Si", "Si", "Si", "Ta", "Ta", "Ta", "Ta", "Ta", "Ta", "Si", "Si", "Si", "Si", "Si", "Si", "Si", "Si", "Si", "Si", "Si", "Si", "Ta", "Ta", "Ta", "Ta", "Ta", "Ta", "Si", "Si", "Si", "Si", "Si", "Si", "Si", "Si", "Si", "Si", "Si", "Si", "Ta", "Ta", "Ta", "Ta", "Ta", "Ta", "Si", "Si", "Si", "Si", "Si", "Si", "Si", "Si", "Si", "Si", "Si", "Si", "Ta", "Ta", "Ta", "Ta", "Ta", "Ta", "Si", "Si", "Si", "Si", "Si", "Si", "Si", "Si", "Si", "Si", "Si", "Si", "Au", "Au", "Au", "Au", "Au", "Au", "Au", "Au", "Au", "Au", "Au", "Au", "Au", "Au", "Au", "Au", "Au", "Au", "Au", "Au", "Au", "Au", "Au", "Au", "Au", "Au", "Au", "Au", "Au", "Au", "Au", "Au", "Au", "Au", "Au", "Au", "Au", "Au", "Au", "Au", "Au", "Au", "Au", "Au", "Au", "Au", "Au", "Au", "Au", "Au", "Au", "Au", "Au", "Au", "Au", "Au", "Au", "Au", "Au", "Au", "Au", "Au", "Au", "Au"], "positions_angstrom": [[2.385, 0.001, 5.676], [0.001, 4.129, 5.676], [2.385, 8.257, 5.676], [0.001, 12.385, 5.676], [2.385, 16.513, 5.676], [0.001, 20.641, 5.676], [0.022, 1.412, 5.501], [2.405, 5.54, 5.501], [0.022, 9.668, 5.501], [2.405, 13.796, 5.501], [0.022, 17.924, 5.501], [2.405, 22.052, 5.501], [2.365, 2.716, 5.5], [4.748, 6.844, 5.5], [2.365, 10.972, 5.5], [4.748, 15.1, 5.5], [2.365, 19.228, 5.5], [4.748, 23.356, 5.5], [3.576, 2.064, 7.782], [1.192, 6.192, 7.782], [3.576, 10.32, 7.782], [1.192, 14.448, 7.782], [3.576, 18.576, 7.782], [1.192, 22.704, 7.782], [1.261, 3.483, 7.76], [3.644, 7.611, 7.76], [1.261, 11.739, 7.76], [3.644, 15.867, 7.76], [1.261, 19.995, 7.76], [3.644, 24.123, 7.76], [1.124, 0.645, 7.76], [3.507, 4.773, 7.76], [1.124, 8.901, 7.76], [3.507, 13.029, 7.76], [1.124, 17.157, 7.76], [3.507, 21.285, 7.76], [1.192, 2.064, 9.962], [3.575, 6.192, 9.962], [1.192, 10.32, 9.962], [3.575, 14.448, 9.962], [1.192, 18.576, 9.962], [3.575, 22.704, 9.962], [3.632, 0.655, 9.962], [1.249, 4.783, 9.962], [3.632, 8.911, 9.962], [1.249, 13.039, 9.962], [3.632, 17.167, 9.962], [1.249, 21.295, 9.962], [3.518, 3.473, 9.962], [1.134, 7.601, 9.962], [3.518, 11.729, 9.962], [1.134, 15.857, 9.962], [3.518, 19.985, 9.962], [1.134, 24.113, 9.962], [2.378, 0.0, 12.15], [0.002, 4.124, 12.15], [2.384, 8.254, 12.144], [-0.003, 12.385, 12.152], [2.382, 16.508, 12.154], [-0.003, 20.637, 12.146], [-0.001, 1.317, 12.161], [2.388, 5.442, 12.156], [0.005, 9.574, 12.152], [2.381, 13.702, 12.157], [-0.001, 17.828, 12.153], [2.383, 21.958, 12.151], [2.385, 2.807, 12.162], [0.001, 6.934, 12.152], [2.383, 11.065, 12.151], [0.001, 15.192, 12.159], [2.38, 19.318, 12.154], [-0.004, 23.45, 12.155], [3.574, 2.063, 14.36], [1.193, 6.191, 14.341], [3.575, 10.314, 14.337], [1.191, 14.446, 14.361], [3.574, 18.58, 14.344], [1.19, 22.704, 14.338], [1.244, 3.474, 14.334], [3.639, 7.61, 14.316], [1.264, 11.74, 14.317], [3.643, 15.86, 14.334], [1.249, 20.002, 14.324], [3.624, 24.126, 14.322], [1.14, 0.654, 14.337], [3.529, 4.77, 14.327], [1.138, 8.894, 14.324], [3.508, 13.037, 14.334], [1.12, 17.158, 14.324], [3.511, 21.284, 14.32], [1.19, 2.063, 16.486], [3.61, 6.198, 16.431], [1.227, 10.31, 16.421], [3.579, 14.444, 16.479], [1.163, 18.585, 16.431], [3.541, 22.696, 16.427], [3.692, 0.638, 16.553], [1.346, 4.794, 16.516], [3.628, 8.877, 16.561], [1.072, 13.016, 16.558], [3.425, 17.176, 16.526], [1.131, 21.27, 16.564], [3.458, 3.484, 16.554], [1.24, 7.626, 16.577], [3.734, 11.709, 16.524], [1.326, 15.865, 16.558], [3.549, 20.018, 16.572], [1.05, 24.102, 16.522], [7.115, 5.897, 18.924], [4.763, 4.309, 18.54], [7.116, 9.043, 18.802], [4.739, 7.407, 18.85], [7.137, 12.158, 18.565], [4.723, 10.564, 18.914], [7.16, 15.177, 18.964], [4.781, 13.686, 18.96], [7.228, 18.284, 18.912], [4.802, 16.706, 18.557], [7.235, 21.417, 18.814], [4.846, 19.791, 18.833], [7.194, 24.529, 18.551], [4.855, 22.934, 18.902], [7.175, 27.548, 18.968], [4.784, 26.056, 18.968], [4.058, 5.882, 21.236], [6.416, 4.368, 21.25], [4.038, 8.984, 21.254], [6.425, 7.47, 21.263], [4.034, 12.076, 21.252], [6.441, 10.556, 21.22], [4.074, 15.224, 21.282], [6.446, 13.596, 21.282], [4.083, 18.268, 21.248], [6.435, 16.744, 21.242], [4.081, 21.366, 21.244], [6.464, 19.851, 21.246], [4.055, 24.464, 21.232], [6.469, 22.943, 21.241], [4.065, 27.614, 21.288], [6.462, 25.982, 21.283], [5.73, 5.894, 23.657], [3.346, 4.346, 23.657], [5.73, 8.99, 23.657], [3.346, 7.442, 23.657], [5.73, 12.086, 23.657], [3.346, 10.538, 23.657], [5.73, 15.182, 23.657], [3.346, 13.634, 23.657], [5.73, 18.278, 23.657], [3.346, 16.73, 23.657], [5.73, 21.374, 23.657], [3.346, 19.826, 23.657], [5.73, 24.47, 23.657], [3.346, 22.922, 23.657], [5.73, 27.566, 23.657], [3.346, 26.018, 23.657], [7.319, 5.894, 26.024], [4.935, 4.346, 26.024], [7.319, 8.99, 26.024], [4.935, 7.442, 26.024], [7.319, 12.086, 26.024], [4.935, 10.538, 26.024], [7.319, 15.182, 26.024], [4.935, 13.634, 26.024], [7.319, 18.278, 26.024], [4.935, 16.73, 26.024], [7.319, 21.374, 26.024], [4.935, 19.826, 26.024], [7.319, 24.47, 26.024], [4.935, 22.922, 26.024], [7.319, 27.566, 26.024], [4.935, 26.018, 26.024]]}, "structure_relaxed_by_DFT": {"cell_angstrom": [[4.767, 0.0, 0.0], [0.0, 24.768, 0.0], [0.0, 0.0, 31.524]], "elements": ["Ta", "Ta", "Ta", "Ta", "Ta", "Ta", "Si", "Si", "Si", "Si", "Si", "Si", "Si", "Si", "Si", "Si", "Si", "Si", "Ta", "Ta", "Ta", "Ta", "Ta", "Ta", "Si", "Si", "Si", "Si", "Si", "Si", "Si", "Si", "Si", "Si", "Si", "Si", "Ta", "Ta", "Ta", "Ta", "Ta", "Ta", "Si", "Si", "Si", "Si", "Si", "Si", "Si", "Si", "Si", "Si", "Si", "Si", "Ta", "Ta", "Ta", "Ta", "Ta", "Ta", "Si", "Si", "Si", "Si", "Si", "Si", "Si", "Si", "Si", "Si", "Si", "Si", "Ta", "Ta", "Ta", "Ta", "Ta", "Ta", "Si", "Si", "Si", "Si", "Si", "Si", "Si", "Si", "Si", "Si", "Si", "Si", "Ta", "Ta", "Ta", "Ta", "Ta", "Ta", "Si", "Si", "Si", "Si", "Si", "Si", "Si", "Si", "Si", "Si", "Si", "Si", "Au", "Au", "Au", "Au", "Au", "Au", "Au", "Au", "Au", "Au", "Au", "Au", "Au", "Au", "Au", "Au", "Au", "Au", "Au", "Au", "Au", "Au", "Au", "Au", "Au", "Au", "Au", "Au", "Au", "Au", "Au", "Au", "Au", "Au", "Au", "Au", "Au", "Au", "Au", "Au", "Au", "Au", "Au", "Au", "Au", "Au", "Au", "Au", "Au", "Au", "Au", "Au", "Au", "Au", "Au", "Au", "Au", "Au", "Au", "Au", "Au", "Au", "Au", "Au"], "positions_angstrom": [[2.385, 0.001, 5.676], [0.001, 4.129, 5.676], [2.385, 8.257, 5.676], [0.001, 12.385, 5.676], [2.385, 16.513, 5.676], [0.001, 20.641, 5.676], [0.022, 1.412, 5.501], [2.405, 5.54, 5.501], [0.022, 9.668, 5.501], [2.405, 13.796, 5.501], [0.022, 17.924, 5.501], [2.405, 22.052, 5.501], [2.365, 2.716, 5.5], [4.748, 6.844, 5.5], [2.365, 10.972, 5.5], [4.748, 15.1, 5.5], [2.365, 19.228, 5.5], [4.748, 23.356, 5.5], [3.576, 2.064, 7.782], [1.192, 6.192, 7.782], [3.576, 10.32, 7.782], [1.192, 14.448, 7.782], [3.576, 18.576, 7.782], [1.192, 22.704, 7.782], [1.261, 3.483, 7.76], [3.644, 7.611, 7.76], [1.261, 11.739, 7.76], [3.644, 15.867, 7.76], [1.261, 19.995, 7.76], [3.644, 24.123, 7.76], [1.124, 0.645, 7.76], [3.507, 4.773, 7.76], [1.124, 8.901, 7.76], [3.507, 13.029, 7.76], [1.124, 17.157, 7.76], [3.507, 21.285, 7.76], [1.192, 2.064, 9.962], [3.575, 6.192, 9.962], [1.192, 10.32, 9.962], [3.575, 14.448, 9.962], [1.192, 18.576, 9.962], [3.575, 22.704, 9.962], [3.632, 0.655, 9.962], [1.249, 4.783, 9.962], [3.632, 8.911, 9.962], [1.249, 13.039, 9.962], [3.632, 17.167, 9.962], [1.249, 21.295, 9.962], [3.518, 3.473, 9.962], [1.134, 7.601, 9.962], [3.518, 11.729, 9.962], [1.134, 15.857, 9.962], [3.518, 19.985, 9.962], [1.134, 24.113, 9.962], [2.376, 0.002, 12.15], [0.005, 4.129, 12.153], [2.389, 8.262, 12.143], [-0.002, 12.392, 12.146], [2.382, 16.508, 12.149], [-0.006, 20.636, 12.143], [-0.001, 1.322, 12.17], [2.391, 5.445, 12.162], [0.01, 9.576, 12.151], [2.384, 13.706, 12.161], [-0.001, 17.826, 12.155], [2.383, 21.956, 12.154], [2.381, 2.811, 12.172], [-0.0, 6.941, 12.157], [2.38, 11.074, 12.15], [-0.004, 15.194, 12.162], [2.373, 19.322, 12.155], [-0.009, 23.454, 12.158], [3.573, 2.066, 14.393], [1.192, 6.2, 14.36], [3.568, 10.315, 14.347], [1.188, 14.447, 14.391], [3.576, 18.586, 14.361], [1.191, 22.702, 14.354], [1.238, 3.479, 14.354], [3.649, 7.606, 14.331], [1.271, 11.736, 14.322], [3.65, 15.867, 14.347], [1.252, 19.997, 14.334], [3.625, 24.114, 14.33], [1.141, 0.655, 14.35], [3.525, 4.788, 14.336], [1.129, 8.905, 14.327], [3.493, 13.029, 14.346], [1.106, 17.162, 14.33], [3.493, 21.293, 14.327], [1.184, 2.066, 16.485], [3.613, 6.209, 16.452], [1.223, 10.326, 16.428], [3.569, 14.446, 16.476], [1.153, 18.576, 16.443], [3.53, 22.696, 16.442], [3.714, 0.646, 16.605], [1.378, 4.829, 16.562], [3.66, 8.891, 16.589], [1.013, 13.024, 16.598], [3.372, 17.199, 16.558], [1.067, 21.272, 16.611], [3.414, 3.476, 16.6], [1.263, 7.637, 16.624], [3.765, 11.687, 16.553], [1.358, 15.863, 16.594], [3.525, 20.021, 16.611], [1.005, 24.077, 16.556], [7.098, 5.856, 18.942], [4.756, 4.286, 18.511], [7.102, 9.012, 18.753], [4.732, 7.375, 18.821], [7.124, 12.154, 18.512], [4.696, 10.546, 18.925], [7.142, 15.172, 18.959], [4.768, 13.687, 18.955], [7.215, 18.282, 18.928], [4.778, 16.694, 18.506], [7.202, 21.405, 18.76], [4.818, 19.782, 18.811], [7.176, 24.518, 18.529], [4.843, 22.933, 18.916], [7.166, 27.528, 18.957], [4.77, 26.041, 18.95], [4.059, 5.872, 21.17], [6.412, 4.348, 21.199], [4.044, 8.964, 21.188], [6.432, 7.477, 21.191], [4.037, 12.076, 21.19], [6.45, 10.551, 21.138], [4.079, 15.236, 21.204], [6.455, 13.577, 21.218], [4.088, 18.266, 21.203], [6.432, 16.745, 21.177], [4.08, 21.355, 21.158], [6.466, 19.864, 21.172], [4.049, 24.458, 21.169], [6.473, 22.935, 21.191], [4.071, 27.616, 21.219], [6.463, 25.962, 21.197], [5.724, 5.9, 23.507], [3.341, 4.352, 23.507], [5.724, 8.996, 23.507], [3.341, 7.448, 23.507], [5.724, 12.092, 23.507], [3.341, 10.544, 23.507], [5.724, 15.188, 23.507], [3.341, 13.64, 23.507], [5.724, 18.284, 23.507], [3.341, 16.736, 23.507], [5.724, 21.38, 23.507], [3.341, 19.832, 23.507], [5.724, 24.476, 23.507], [3.341, 22.928, 23.507], [5.724, 27.572, 23.507], [3.341, 26.024, 23.507], [7.313, 5.9, 25.875], [4.93, 4.352, 25.875], [7.313, 8.996, 25.875], [4.93, 7.448, 25.875], [7.313, 12.092, 25.875], [4.93, 10.544, 25.875], [7.313, 15.188, 25.875], [4.93, 13.64, 25.875], [7.313, 18.284, 25.875], [4.93, 16.736, 25.875], [7.313, 21.38, 25.875], [4.93, 19.832, 25.875], [7.313, 24.476, 25.875], [4.93, 22.928, 25.875], [7.313, 27.572, 25.875], [4.93, 26.024, 25.875]]}, "work_of_adhesion_is_capped": "The calculated work to part is larger than the metal's own work of cohesion, so the work of adhesion is the latter. The work to part is the interface's, and a margin of under about 0.1 J/m² doesn't settle which would break first.", "run_times": ["search of a film's placings with PET-MAD (172 atoms): 109 s on 16 vCPUs (AMD EPYC).", "r²SCAN+rVV10 relaxation of a slab, 5 runs (64 to 172 atoms): 62 to 448 s each on 16 vCPUs (AMD EPYC, Intel Xeon)."]}